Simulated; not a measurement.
{"title": "Solution and diffusion of O in amorphous Ta₄N₅", "host": "amorphous Ta₄N₅", "guest": "O", "method": "Plane-wave PAW DFT in VASP 6.6.1, as means over periodic cells of 100 to 120 atoms that learned potentials quenched. The learned potential PET-MAD-S 1.6 mapped the guest's sites and hops. r²SCAN chose among them, and relaxed the lowest site and the highest saddle. PBEsol and RPBE are single points on those structures, scaled to their own volumes of the host, and may themselves prefer others. The searches, relaxations and vibrations used 400 eV, the k-point (¼, ¼, ¼), Gaussian smearing of 0.15 eV and, for most elements, cheaper PAW files. The final single points used 500 eV, a shifted 2×2×2 mesh and smearing of 0.1 eV, extrapolated to none, with the files N_GW_new, O_GW_new, Ta_pv. Atoms were moved without spin. r²SCAN's final run was repeated from starting moments for the glass alone, and for another structure if that or a rough test of its own gained over 0.01 eV. The lower counts, and the other methods have no spin. r²SCAN favours moments, so a few μB in a cell needn't mean that the real glass is magnetic. The potential's own forces on the glass alone were subtracted from it, and we added weak springs against the glass's rearrangements, which it puts too low. Sites and tops were ranked by DFT's single points, less the potential's estimate of their further relaxation, and it also chose the steps of DFT's relaxations. The highest saddle was converged on DFT's forces, has a negative curvature along its mode, and was relaxed to both sides. The energies of the other sites and tops are r²SCAN's single points at structures that the potential relaxed, and so are too high, and can lie over the converged saddle. The chain's neighbours and jumps are all the potential's, and its sample of places is spread evenly over the potential's ranking.", "lab_check": "This sort of case hasn't been checked against measurements. For H in metallic glasses, the same calculation mostly gave barriers that were too high, by 30 to 80%, and too low a D.", "known_errors": "Six cells with H, O or F were repeated in r²SCAN in four ways: on a 3×3×3 mesh, at 600 eV with more exact PAW files, relaxed on the final settings, and in a second program (our DFT code). The activation energy of diffusion moved by at most 0.08 eV or 6%, and the solution energy by at most 0.03 eV or 14% for H, and 0.11 eV or 3% for O and F. The search can err by more. A harder map, from another seed, changed neither energy in three cells with H. In six with O or F it left the solution energy alone, and changed the activation energy by −7 to +3%, or once by −13% through a fall of the glass's own. In three with Cl it moved the solution energy by −0.9 to +0.2 eV (up to 70%), and the activation energy by −8 to +39%. Relaxing four more sites in DFT gave a lower total energy in 2 of 12 cells with O or F, by 8 and 24% of the activation energy, perhaps through falls of the glass's own. No other guest had these tests. They came before a further search, with the guest in each host atom's place, which a cell names if it had it. Between the cells of one glass, the activation energy of diffusion has a standard deviation of about 15%. The solution energy's is 0.06 eV for H in alloys and 0.2 eV in nitrides and carbides (of a typical 0.4 eV), 0.2 to 0.3 eV for N, O and F (about 10%), 0.3 to 0.4 eV for B, C and Cl (35 to 50%), and 0.2, 0.45 and 0.7 eV for He, S and Ar (about 20%). Br's is 0.7 eV, as large as its typical value. A smaller difference between two hosts may be chance.", "the_host": {"cells": "3 periodic cells with no surface, chosen from four or five for a low energy and no strong Bragg peak, though so small a cell can be partly ordered or demixed. Learned potentials quenched them from the melt (NEP89, under 1 GPa, at about 600 K/ps), with springs to keep hot anions from pairing. The learned PET-MAD-S 1.6 annealed each briefly and kept whichever of 330 or more local disturbances, swaps of unlike atoms among them, lowered it, and r²SCAN relaxed it to about zero stress, in our DFT code, which also gave its density and modulus. Such a glass can still settle further, and a deposited film can be more porous, less pure or crystalline.", "atoms_in_a_cell": {"N": 65, "Ta": 52}, "density_g_cm3": 12.26, "rough_bulk_modulus_GPa": 240.0}, "definitions": "The guest is one added, neutral atom in a cell of fixed size. No atom is taken out, so a slow reaction with the film could end lower. Its solution energy is that of the lowest site found, over the glass and one atom's share of triplet O₂ gas, in the same method. The activation energy of permeation is that of the highest saddle on the lowest chain of hops found that repeats without end, in whichever direction is easiest, from the same zero, and can be negative. That of diffusion is the difference of the two. Both are for a dilute guest that has found the lowest site, with no pores, surfaces or other guests, and none of the three includes vibrations. A chain restores the glass once in each period, so any easier way that leaves it changed, as by trading places with its atoms, is missed. Sites at which the potential shows that the glass has had a fall of its own aren't used. Where DFT still finds that the glass's moves at the site or the saddle lower it without the guest, that energy counts from the lower glass. The guest's own damage can hide such a fall, and none is taken out of the total energies of the chain and the other places. Vibrations are the guest's own, harmonic, with the host held, and at the saddle the two highest count. All three can be real there, since the unstable mode also moves the host. A zero-point term is to be added to its energy. D can be off by several orders of magnitude, and by most when cold. It's the chain's mean squared jump times the quantum harmonic rate from the lowest site over the highest saddle, with no tunnelling, no other sites filled and no other saddles. Its mean over the cells is geometric. A partial volume comes from the rise in pressure and the host's rough bulk modulus, and so does the estimated change at a relaxed volume, which isn't included in any value. Neighbours are at most 15% farther than the nearest atom, or 28% once each distance is divided by the sum of the two covalent radii. atoms_near gives the x, y and z from the guest, in Å, of the atoms within 3.4 Å. Charges are Bader's.", "means_over_the_cells": {"solution_energy_eV": {"r²SCAN": -4.55, "PBEsol": -4.37, "RPBE": -3.85}, "activation_energy_of_permeation_eV": {"r²SCAN": -1.06, "PBEsol": -0.87, "RPBE": -0.62}, "activation_energy_of_diffusion_eV": {"r²SCAN": 3.49, "PBEsol": 3.5, "RPBE": 3.23}, "zero-point_terms_eV": {"r²SCAN": {"solution_energy": 0.03, "activation_energy_of_permeation": 0.03, "activation_energy_of_diffusion": 0.0}}, "log10_of_D_in_m²_per_s": {"25 °C": {"r²SCAN": -65.9, "PBEsol": -66.1, "RPBE": -61.6, "spread": 4.5}, "100 °C": {"r²SCAN": -54.0, "PBEsol": -54.2, "RPBE": -50.5, "spread": 3.6}, "400 °C": {"r²SCAN": -33.0, "PBEsol": -33.0, "RPBE": -31.0, "spread": 2.0}}, "log10_of_the_ideal_gas's_pressure_in_bar_that_half_fills_the_lowest_site": {"25 °C": {"r²SCAN": -144.0, "PBEsol": -137.9, "RPBE": -120.5, "spread": 23.6}, "100 °C": {"r²SCAN": -113.2, "PBEsol": -108.3, "RPBE": -94.4, "spread": 18.8}, "400 °C": {"r²SCAN": -58.7, "PBEsol": -56.0, "RPBE": -48.2, "spread": 10.4}}}, "methods_agree_on_the_sign_of": {"solution_energy": true, "activation_energy_of_permeation": true}, "methods'_spread_as_a_%_of_the_activation_energy_of_diffusion": 8, "by_cell": {"cell 1": {"search": "On the potential, 220 starts, 100 shakes of the lower sites and 383 rough paths gave sites at 131 places over 1 Å apart, and 33 saddles. No saddles were found to join 4 of the paths that were refined, which count by their highest points. In its further search for the lowest site, 1610 starts had the guest in a host atom's place, and that atom in a hole beside it.", "solution_energy_eV": {"r²SCAN": -4.76, "PBEsol": -4.38, "RPBE": -4.01}, "activation_energy_of_permeation_eV": {"r²SCAN": -1.51, "PBEsol": -1.27, "RPBE": -0.95}, "activation_energy_of_diffusion_eV": {"r²SCAN": 3.25, "PBEsol": 3.11, "RPBE": 3.06}, "r²SCAN": {"lowest_site": {"neighbours_Å": "Ta 1.97, Ta 2.15, Ta 2.20", "charge_e": -1.24, "cell's_moment_μB": {"with_the_guest": 0.0, "glass_alone": 0.0}, "wavenumbers_per_cm": "334, 438, 566", "partial_volume_Å³": 6.7, "estimated_change_at_a_relaxed_volume_eV": -0.06, "host's_largest_move_Å": "N 2.14", "without_the_guest": "the glass relaxes to another state, at +0.57 eV on the searches' settings", "atoms_near": "Ta -1.93 0.34 -0.19; Ta 1.37 0.12 -1.65; Ta -0.17 -0.65 2.10; N -1.47 0.99 1.92; N -0.17 -2.37 1.19; N 2.23 1.46 -0.35; N 0.40 -1.81 -2.06; N 1.76 -0.19 2.23; N 0.30 1.52 -2.41; N -2.38 -1.45 -0.94; N -0.67 3.22 -0.14; Ta -1.19 -3.15 -0.46; N -2.60 1.73 -1.33"}, "highest_saddle": {"neighbours_Å": "Ta 1.96, Ta 2.05, Ta 2.11, N 2.15", "charge_e": -1.2, "cell's_moment_μB": {"with_the_guest": 0.0, "glass_alone": 0.0}, "wavenumbers_per_cm": "373, 527, 718", "partial_volume_Å³": 8.9, "estimated_change_at_a_relaxed_volume_eV": -0.09, "host's_largest_move_Å": "N 0.47", "without_the_guest": "the glass relaxes back", "atoms_near": "Ta -1.82 -0.36 -0.64; Ta 0.20 -1.63 1.24; Ta 1.27 -0.72 -1.52; N 1.97 -0.71 0.49; N -1.03 2.13 -0.14; N -0.62 -2.28 -0.66; N -0.68 0.64 -2.32; Ta -1.08 1.66 1.87; Ta 0.42 2.42 -1.77; N 0.88 2.04 2.06; Ta 2.54 0.65 1.88"}, "total_energies_over_the_lowest_site's_on_the_searches'_settings_eV": {"an_even_sample_of_the_places": [["3 Ta", 1.61], ["2 N, 5 Ta", 2.35], ["1 N, 4 Ta", 2.78], ["1 N, 4 Ta", 2.75], ["3 Ta", 3.7], ["1 N, 2 Ta", 4.38], ["1 N, 3 Ta", 5.33], ["1 N, 2 Ta", 5.47], ["1 N, 3 Ta", 5.71], ["1 N, 3 Ta", 6.77]], "one_period_of_the_chain": [{"from": "4 Ta", "site_eV": 0.98, "jump_Å": 3.2, "through": "2 N, 3 Ta", "converged_saddle_eV": 3.37}, {"from": "3 Ta", "site_eV": 1.83, "jump_Å": 1.6, "through": "2 Ta", "top_eV": 2.43}, {"from": "1 N, 3 Ta", "site_eV": 1.87, "jump_Å": 0.4, "through": "3 Ta", "top_eV": 2.33}, {"from": "3 Ta", "site_eV": 2.29, "jump_Å": 1.7, "through": "3 Ta", "top_eV": 2.38}, {"from": "4 Ta", "site_eV": 1.54, "jump_Å": 2.4, "through": "2 N, 5 Ta", "rough_path's_top_eV": 2.56}, {"from": "2 N, 4 Ta", "site_eV": 2.27, "jump_Å": 1.7, "through": "1 N, 4 Ta", "top_eV": 3.14}, {"from": "1 N, 4 Ta", "site_eV": 3.05, "jump_Å": 1.0, "through": "3 Ta", "top_eV": 3.45}, {"from": "4 Ta", "site_eV": 3.38, "jump_Å": 1.3, "through": "4 Ta", "top_eV": 3.33}, {"from": "5 Ta", "site_eV": 1.42, "jump_Å": 1.9, "through": "3 Ta", "top_eV": 2.31}]}}}, "cell 2": {"search": "On the potential, 220 starts, 100 shakes of the lower sites and 360 rough paths gave sites at 148 places over 1 Å apart, and 66 saddles. No saddles were found to join 12 of the paths that were refined, which count by their highest points. In its further search for the lowest site, 1584 starts had the guest in a host atom's place, and that atom in a hole beside it.", "solution_energy_eV": {"r²SCAN": -4.36, "PBEsol": -4.24, "RPBE": -3.75}, "activation_energy_of_permeation_eV": {"r²SCAN": -0.99, "PBEsol": -0.88, "RPBE": -0.52}, "activation_energy_of_diffusion_eV": {"r²SCAN": 3.37, "PBEsol": 3.36, "RPBE": 3.23}, "r²SCAN": {"lowest_site": {"neighbours_Å": "Ta 1.95, Ta 2.15, Ta 2.36", "charge_e": -1.25, "cell's_moment_μB": {"with_the_guest": 0.0, "glass_alone": 0.0}, "wavenumbers_per_cm": "249, 382, 577", "partial_volume_Å³": 6.2, "estimated_change_at_a_relaxed_volume_eV": -0.05, "host's_largest_move_Å": "N 2.80", "without_the_guest": "the glass relaxes to another state, at +1.54 eV on the searches' settings", "atoms_near": "Ta 1.66 -1.01 0.15; Ta 0.57 1.69 1.20; Ta -1.15 0.01 -2.06; N 0.19 2.62 -0.73; N 2.47 1.02 0.59; N -2.41 1.05 -0.81; N 0.48 -1.09 -2.67; N -1.72 -2.57 0.27; N -2.80 -0.35 1.63; N 1.30 -3.00 -0.40; N -0.65 1.71 2.75; N 2.17 -1.64 1.96; Ta -1.66 -1.92 2.24"}, "highest_saddle": {"neighbours_Å": "Ta 1.96, Ta 1.96, Ta 2.07", "charge_e": -1.17, "cell's_moment_μB": {"with_the_guest": 0.0, "glass_alone": 0.0}, "wavenumbers_per_cm": "282, 678, 728", "partial_volume_Å³": 9.5, "estimated_change_at_a_relaxed_volume_eV": -0.1, "host's_largest_move_Å": "N 0.46", "without_the_guest": "the glass relaxes back", "atoms_near": "Ta 0.34 -1.61 1.06; Ta -1.20 -0.45 -1.49; Ta 1.42 1.51 0.05; N 0.36 1.24 -1.84; N 2.12 -0.44 0.64; N -1.90 -1.25 0.48; N 0.54 1.18 2.00; N -0.10 -2.79 -0.70; Ta -1.26 2.45 -1.02; N -0.01 3.21 0.42; Ta -3.18 0.44 0.44; Ta -1.08 2.33 2.20"}, "total_energies_over_the_lowest_site's_on_the_searches'_settings_eV": {"an_even_sample_of_the_places": [["3 Ta", 1.13], ["1 N, 4 Ta", 1.39], ["4 Ta", 1.77], ["4 Ta", 2.65], ["2 Ta", 2.79], ["1 N, 4 Ta", 2.99], ["1 N, 4 Ta", 4.11], ["1 N, 3 Ta", 4.84], ["1 N, 3 Ta", 5.67], ["1 N, 3 Ta", 6.72]], "one_period_of_the_chain": [{"from": "4 Ta", "site_eV": 2.59, "jump_Å": 2.8, "through": "2 N, 3 Ta", "converged_saddle_eV": 3.3}, {"from": "2 N, 4 Ta", "site_eV": 2.66, "jump_Å": 2.5, "through": "3 Ta", "top_eV": 3.02}, {"from": "4 Ta", "site_eV": 0.57, "jump_Å": 3.5, "through": "2 Ta", "rough_path's_top_eV": 2.55}, {"from": "3 N, 5 Ta", "site_eV": 2.28, "jump_Å": 1.0, "through": "2 N, 4 Ta", "top_eV": 2.85}, {"from": "2 N, 4 Ta", "site_eV": 2.86, "jump_Å": 1.0, "through": "2 N, 5 Ta", "top_eV": 3.16}, {"from": "1 N, 4 Ta", "site_eV": 2.53, "jump_Å": 0.7, "saddle": "none on the potential"}, {"from": "1 N, 3 Ta", "site_eV": 2.8, "jump_Å": 1.6, "through": "1 N, 4 Ta", "top_eV": 2.8}, {"from": "1 N, 5 Ta", "site_eV": 1.69, "jump_Å": 0.7, "through": "4 Ta", "top_eV": 1.9}, {"from": "4 Ta", "site_eV": 1.23, "jump_Å": 2.7, "through": "3 Ta", "top_eV": 2.96}, {"from": "3 Ta", "site_eV": 2.51, "jump_Å": 0.1, "through": "3 Ta", "top_eV": 2.71}, {"from": "3 Ta", "site_eV": 2.71, "jump_Å": 1.1, "through": "3 Ta", "top_eV": 2.78}, {"from": "4 Ta", "site_eV": 1.68, "jump_Å": 1.4, "through": "2 N, 4 Ta", "top_eV": 3.01}, {"from": "3 N, 4 Ta", "site_eV": 2.82, "jump_Å": 1.7, "through": "3 Ta", "top_eV": 3.12}, {"from": "2 N, 4 Ta", "site_eV": 2.58, "jump_Å": 2.2, "through": "2 N, 4 Ta", "top_eV": 3.48}, {"from": "3 Ta", "site_eV": 1.94, "jump_Å": 0.5, "through": "3 Ta", "top_eV": 3.54}, {"from": "4 Ta", "site_eV": 2.44, "jump_Å": 1.7, "through": "3 Ta", "top_eV": 2.46}, {"from": "4 Ta", "site_eV": 0.99, "jump_Å": 2.6, "through": "3 Ta", "rough_path's_top_eV": 3.15}, {"from": "4 Ta", "site_eV": 0.64, "jump_Å": 1.5, "through": "3 Ta", "top_eV": 2.12}, {"from": "4 Ta", "site_eV": 1.44, "jump_Å": 1.9, "through": "3 Ta", "top_eV": 2.72}]}}}, "cell 3": {"search": "On the potential, 220 starts, 100 shakes of the lower sites and 613 rough paths gave sites at 136 places over 1 Å apart, and 71 saddles. No saddles were found to join 19 of the paths that were refined, which count by their highest points. In its further search for the lowest site, 1578 starts had the guest in a host atom's place, and that atom in a hole beside it.", "solution_energy_eV": {"r²SCAN": -4.52, "PBEsol": -4.48, "RPBE": -3.79}, "activation_energy_of_permeation_eV": {"PBEsol": -0.46, "RPBE": -0.38}, "activation_energy_of_diffusion_eV": {"r²SCAN": 3.85, "PBEsol": 4.03, "RPBE": 3.4}, "r²SCAN": {"lowest_site": {"neighbours_Å": "Ta 2.13, Ta 2.15, Ta 2.25, Ta 2.33, N 2.44", "charge_e": -1.28, "cell's_moment_μB": {"with_the_guest": 0.0, "glass_alone": 0.0}, "wavenumbers_per_cm": "341, 400, 523", "partial_volume_Å³": 2.5, "estimated_change_at_a_relaxed_volume_eV": -0.01, "host's_largest_move_Å": "N 3.91", "without_the_guest": "the glass relaxes to another state, at +0.29 eV on the searches' settings", "atoms_near": "Ta -0.86 0.57 -1.86; Ta -0.94 -1.92 0.27; Ta -0.40 1.00 1.98; Ta 1.53 -1.29 -1.19; N -0.58 -1.54 -1.80; N -1.88 -0.57 1.67; N 1.25 1.99 1.25; N 1.05 -2.41 0.46; N 2.48 0.65 -1.12; N -2.78 0.44 -1.09; Ta 1.74 2.46 -0.57; N -1.50 2.47 1.30; N 0.65 2.17 -2.23"}, "highest_saddle": {"neighbours_Å": "Ta 1.99, Ta 2.04, Ta 2.18, Ta 2.34", "charge_e": -1.26, "cell's_moment_μB": {"with_the_guest": 0.0, "glass_alone": 0.0}, "wavenumbers_per_cm": "200i, 488, 728", "partial_volume_Å³": 17.9, "estimated_change_at_a_relaxed_volume_eV": -0.24, "host's_largest_move_Å": "N 1.59", "without_the_guest": "the glass relaxes to another state, at +1.43 eV on the searches' settings", "atoms_near": "Ta 0.42 1.94 -0.11; Ta 0.81 -1.53 -1.09; Ta -0.45 -0.38 2.10; N -0.09 -2.19 0.81; Ta -1.95 -1.30 -0.02; N -0.83 1.69 1.51; N -1.16 -1.40 -1.82; Ta 2.57 0.37 0.53; N 2.18 0.06 -1.51; N -0.09 2.15 -2.00; N 1.75 -0.43 2.34; N 2.59 -1.79 0.10"}, "total_energies_over_the_lowest_site's_on_the_searches'_settings_eV": {"an_even_sample_of_the_places": [["3 Ta", 1.45], ["4 Ta", 2.1], ["1 N, 4 Ta", 2.39], ["3 N, 4 Ta", 2.51], ["4 Ta", 3.1], ["1 N, 2 Ta", 3.92], ["1 N, 3 Ta", 5.02], ["1 N, 2 Ta", 4.89], ["1 N, 3 Ta", 5.35], ["1 N, 3 Ta", 6.89]], "one_period_of_the_chain": [{"from": "4 Ta", "site_eV": 3.77, "jump_Å": 2.0, "through": "4 Ta", "converged_saddle_eV": 3.93}, {"from": "4 Ta", "site_eV": 2.66, "jump_Å": 0.1, "through": "3 Ta", "top_eV": 3.25}, {"from": "4 Ta", "site_eV": 3.25, "jump_Å": 2.4, "through": "3 Ta", "top_eV": 3.47}, {"from": "4 Ta", "site_eV": 1.97, "jump_Å": 0.7, "through": "4 Ta", "top_eV": 1.96}, {"from": "4 Ta", "site_eV": 1.67, "jump_Å": 1.6, "through": "3 Ta", "top_eV": 2.69}, {"from": "5 Ta", "site_eV": 2.24, "jump_Å": 0.2, "saddle": "none on the potential"}, {"from": "5 Ta", "site_eV": 1.69, "jump_Å": 2.5, "through": "4 Ta", "top_eV": 3.98}, {"from": "4 Ta", "site_eV": 2.55, "jump_Å": 0.1, "through": "4 Ta", "top_eV": 2.79}, {"from": "1 N, 4 Ta", "site_eV": 2.62, "jump_Å": 1.0, "through": "3 Ta", "top_eV": 3.02}, {"from": "1 N, 4 Ta", "site_eV": 2.42, "jump_Å": 3.6, "through": "2 N, 3 Ta", "rough_path's_top_eV": 3.52}, {"from": "1 N, 3 Ta", "site_eV": 2.3, "jump_Å": 1.7, "through": "3 Ta", "rough_path's_top_eV": 2.37}, {"from": "3 Ta", "site_eV": 2.6, "jump_Å": 1.4, "through": "3 Ta", "top_eV": 2.75}, {"from": "3 Ta", "site_eV": 1.83, "jump_Å": 1.5, "through": "2 Ta", "top_eV": 2.89}, {"from": "4 Ta", "site_eV": 2.66, "jump_Å": 0.2, "saddle": "none on the potential"}, {"from": "4 Ta", "site_eV": 1.69, "jump_Å": 1.6, "through": "2 Ta", "top_eV": 2.77}, {"from": "1 N, 3 Ta", "site_eV": 2.74, "jump_Å": 0.9, "through": "2 Ta", "top_eV": 3.03}, {"from": "2 Ta", "site_eV": 2.99, "jump_Å": 2.0, "through": "2 Ta", "top_eV": 3.68}, {"from": "3 Ta", "site_eV": 2.61, "jump_Å": 0.2, "through": "3 Ta", "top_eV": 2.58}, {"from": "3 Ta", "site_eV": 2.14, "jump_Å": 1.9, "through": "1 Ta", "top_eV": 3.63}, {"from": "2 Ta", "site_eV": 3.39, "jump_Å": 1.4, "through": "2 Ta", "top_eV": 3.61}, {"from": "3 Ta", "site_eV": 2.41, "jump_Å": 2.4, "through": "3 Ta", "rough_path's_top_eV": 2.72}, {"from": "1 N, 4 Ta", "site_eV": 2.19, "jump_Å": 0.4, "saddle": "none on the potential"}, {"from": "3 Ta", "site_eV": 2.32, "jump_Å": 1.2, "through": "1 N, 4 Ta", "top_eV": 2.77}, {"from": "1 N, 4 Ta", "site_eV": 2.57, "jump_Å": 0.7, "through": "4 Ta", "top_eV": 2.73}, {"from": "1 N, 4 Ta", "site_eV": 2.39, "jump_Å": 1.4, "through": "1 N, 4 Ta", "top_eV": 2.33}, {"from": "3 Ta", "site_eV": 1.55, "jump_Å": 2.0, "through": "2 Ta", "top_eV": 3.33}, {"from": "4 Ta", "site_eV": 2.1, "jump_Å": 0.1, "through": "4 Ta", "top_eV": 2.35}, {"from": "4 Ta", "site_eV": 2.56, "jump_Å": 0.5, "through": "1 N, 4 Ta", "top_eV": 2.84}, {"from": "1 N, 4 Ta", "site_eV": 2.48, "jump_Å": 2.3, "through": "3 Ta", "rough_path's_top_eV": 3.57}, {"from": "1 N, 4 Ta", "site_eV": 2.04, "jump_Å": 1.0, "through": "3 Ta", "top_eV": 2.08}, {"from": "3 Ta", "site_eV": 2.08, "jump_Å": 2.3, "through": "1 N, 4 Ta", "top_eV": 2.83}, {"from": "3 Ta", "site_eV": 2.44, "jump_Å": 1.0, "through": "2 Ta", "top_eV": 2.49}, {"from": "2 Ta", "site_eV": 2.34, "jump_Å": 1.2, "saddle": "none on the potential"}, {"from": "2 Ta", "site_eV": 2.51, "jump_Å": 2.0, "through": "2 Ta", "rough_path's_top_eV": 3.26}, {"from": "2 Ta", "site_eV": 2.76, "jump_Å": 0.1, "through": "2 Ta", "top_eV": 2.51}, {"from": "2 Ta", "site_eV": 2.35, "jump_Å": 1.2, "through": "2 Ta", "top_eV": 3.34}, {"from": "2 N, 4 Ta", "site_eV": 2.85, "jump_Å": 0.9, "through": "1 N, 3 Ta", "top_eV": 3.23}, {"from": "1 N, 3 Ta", "site_eV": 3.09, "jump_Å": 1.6, "through": "1 N, 3 Ta", "top_eV": 3.38}, {"from": "4 Ta", "site_eV": 2.43, "jump_Å": 0.5, "through": "4 Ta", "top_eV": 3.63}]}}}}, "doubts": ["Some of these results are doubtful; see the notes after them."], "notes_on_the_results": {"doubts": ["In cell 1, at the lowest site one of the host's N atoms has moved 2.1 Å, to another place. The search can miss lower sites of that sort, and the way to this one wasn't calculated.", "In cell 2, at the lowest site one of the host's N atoms has moved 2.8 Å, to another place. The search can miss lower sites of that sort, and the way to this one wasn't calculated.", "In cell 3, at the lowest site one of the host's N atoms has moved 3.9 Å, to another place. The search can miss lower sites of that sort, and the way to this one wasn't calculated.", "In cell 3, a hop that seemed lower was passed over, as DFT's runs on it didn't converge, so a lower chain may be missed."]}, "run_times": ["r²SCAN relaxation of the glass alone, in VASP, 3 runs (117 atoms): 453 to 681 s each on 16 vCPUs (AMD EPYC, Intel Xeon).", "a map of the guest's sites and hops on the learned potential PET-MAD-S 1.6, 3 runs (118 atoms): 4,368 to 7,346 s each on 32 vCPUs (Intel Xeon).", "r²SCAN single points, relaxations and vibrations at the guest's sites, in VASP, 6 runs (118 atoms): 537 to 1,965 s each on 32 vCPUs (AMD EPYC, Intel Xeon).", "final r²SCAN single point without spin, in VASP, 11 runs (117 to 118 atoms): 653 to 2,153 s each on 32 vCPUs (AMD EPYC, Intel Xeon).", "final r²SCAN single point with spin, in VASP, 3 runs (117 atoms): 1,944 to 2,200 s each on 32 vCPUs (AMD EPYC, Intel Xeon).", "r²SCAN single points with and without spin, in VASP, 8 runs (118 atoms): 391 to 599 s each on 16 vCPUs (AMD EPYC, Intel Xeon).", "final PBEsol single point without spin, in VASP, 11 runs (117 to 118 atoms): 310 to 760 s each on 32 vCPUs (AMD EPYC, Intel Xeon).", "final RPBE single point without spin, in VASP, 11 runs (117 to 118 atoms): 360 to 566 s each on 32 vCPUs (AMD EPYC, Intel Xeon).", "r²SCAN relaxation of the glass with its guest taken out, in VASP, 17 runs (117 atoms): 388 to 1,888 s each on 16 vCPUs (AMD EPYC, Intel Xeon).", "r²SCAN single points, saddles and vibrations along the guest's chains of hops, in VASP, 3 runs (118 atoms): 6,244 to 18,016 s each on 32 vCPUs (Intel Xeon).", "the guest in the host's atoms' places, on the learned potential PET-MAD-S 1.6, 3 runs (118 atoms): 2,042 to 2,344 s each on 32 vCPUs (Intel Xeon).", "r²SCAN single points of the guest's gas or crystal, in VASP (2 atoms): 526 s on 16 vCPUs (AMD EPYC).", "PBEsol single points of the guest's gas or crystal, in VASP (2 atoms): 488 s on 16 vCPUs (AMD EPYC).", "RPBE single points of the guest's gas or crystal, in VASP (2 atoms): 416 s on 16 vCPUs (AMD EPYC)."]}